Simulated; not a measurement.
{"formula": "NbMnRuAl", "space_group": "F-43m", "property": "plasma frequency and Fermi velocity", "method": {"name": "r²SCAN", "program": "The DFT code and BoltzTraP2 26.3.1", "known_error": "In our tests on 28 metals, its plasma frequencies missed the measured ones by 13% in the median and were mostly too high, most of all in the magnets Fe and FeSn, at 1.7 and 2.6 times the measured."}, "notes": ["BoltzTraP2 interpolated the bands from 168 irreducible k-points. The sums over the Fermi surface are at 300 K, without spin–orbit coupling, averaged over magnetic domains. The plasma frequency is Drude's, unscreened. All electrons are taken to have one mean free path λ, which isn't calculated. Correlations that make electrons heavier are left out.", "These are the figures of the magnetic order that is given, and can change much with that order.", "The remaining notes are on the crystal's structure and ground state.", "r²SCAN can give a metal moments that are too large, or that the real one lacks, and can choose the wrong order."], "caution": "The crystal's structure or ground state is in some doubt; see the notes after the results.", "structure": {"cell": {"a": 6.183}, "sites": [["Nb", "4a", 0, 0, 0], ["Mn", "4c", 0.25, 0.25, 0.25], ["Ru", "4d", 0.75, 0.75, 0.75], ["Al", "4b", 0.5, 0.5, 0.5]], "relaxed_in": "r²SCAN", "starting_structure": "a calculated one from the Open Quantum Materials Database"}, "values": {"plasma_frequency_eV": 3.03, "rms_fermi_velocity_1e5_m_per_s": 3.34, "resistivity_times_mean_free_path_1e-16_ohm_m2": 18.6}, "ground_state": {"method": "r²SCAN", "program": "dft", "energy_above_hull_meV_per_atom": 63, "magnetic_order": "antiferromagnetic"}, "notes_on_the_results": {"notes": ["On their own k-mesh, these sums have 0.47 states per eV and atom at the Fermi level.", "The remaining notes are on the crystal's structure and ground state.", "In its magnetic order, a distortion strains the crystal by up to 0.8%, which is averaged out in the structure that is given."]}, "run_times": {"this_property": ["r²SCAN single point with band energies, 3 runs (8 atoms, 2,048 k-points, spin-polarised): from 32 s (bands at 168 k-points) to 39 s (bands at 75 k-points) on 16 vCPUs (AMD EPYC), summing to 1.7 min.", "BoltzTraP2, band interpolation and Boltzmann transport, 2 runs (8 atoms, 10 bands): 4 s (75 irreducible k-points) and 4 s (168 irreducible k-points) on 4 vCPUs (AMD EPYC).", "Together these used 28 vCPU-minutes."]}}